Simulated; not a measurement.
{"formula": "Al4Sb3As", "space_group": "P-43m", "property": "a dopant's or impurity's charge states, levels and formation energy", "of": {"defect": "interstitial W"}, "series": ["Guests between the atoms in Al4Sb3As (P-43m)", "W between the atoms in different crystals"], "results": {"r²SCAN+rVV10": {"method": {"name": "r²SCAN+rVV10 supercell at one k-point, searched from several starting structures in PBEsol, corrected for its size, and set against HSE06's band edges, with the energies of the states that are stable or nearly so from a larger supercell of 96 atoms at four k-points", "program": "VASP 6.6.1 for the supercells and the alignment of the band edges, and our DFT code for the host's permittivities, gap in HSE06 and competing phases, with our own scripts for the search, the relaxations and the size correction", "known_error": "As it's run here, against 10 measured levels of interstitials (all in Si or Ge), this method was 0.08 eV off on average, or 7% of the gap (18% at worst), where guessing mid-gap is 27% off. Any that it didn't find in the gap (2) count as at its edge. That passed our mark. As it's run here, against 33 measured levels of 4d and 5d metals on a site (21 in Si or Ge), this method was 0.18 eV off on average, or 14% of the gap (35% at worst), and mostly too high, where guessing mid-gap is 26% off. Any that it didn't find in the gap (5) count as at its edge. That passed our mark. The tests of the method as it's run here weren't blind: the calculation, and our rules for which values count, were refined after results on those cases had been seen, though nothing was fitted to them. Formation energies were checked only for 8 interstitial 3d metals in Si, and were 0.43 eV (16%) from measured ones on average, and mostly too low.", "formation_energies": "They are VASP's, all lowered by 0.01 eV, which is our DFT code's difference from it on single points at a charge of +1, each with its own elements. That is because VASP's PAW files here are lighter."}, "values": {"host_band_gap_in_HSE06_eV": 1.42, "stable_charges": [2, 1, 0], "transition_levels": [{"charges": "+2/+1", "above_valence_band_eV": 0.35, "below_conduction_band_eV": 1.07}, {"charges": "+1/0", "above_valence_band_eV": 0.79, "below_conduction_band_eV": 0.64}], "formation_energy_with_fermi_level_at_valence_band_top_eV": {"+3": 2.73, "+2": 2.67, "+1": 3.02, "0": 3.81, "-1": 5.65, "-2": 7.58}, "formation_energy_with_fermi_level_in_mid_gap_eV": 3.73, "growth_for_these_energies": {"favours_the_defect": "most", "chemical_potentials_from_elements_at_0_K_eV": {"W": 0.0}, "in_equilibrium_with": ["elemental W"]}, "unpaired_electrons": {"+2": 2, "+1": 1, "0": 0}, "capture_of_a_carrier": {"check_of_the_relaxation_energy": {"method": "r²SCAN+rVV10 in VASP, on its own structures, corrected for each cell's size", "in_the_first_supercell_at_one_k_point_eV": 0.1, "in_96_atoms_with_four_k_points_eV": 0.12}, "charge_before": 0, "captures": "hole", "zero_phonon_line_eV": 0.79, "relaxation_energy_eV": 0.1, "mean_phonon_energy_meV": null, "huang_rhys_factor": null, "classical_barrier_to_nonradiative_capture_eV": null, "emission_peak_if_radiative_eV": 0.69, "emission_width_at_300_K_eV": 0.17}}, "bader_charges": {"method": "Bader's partition of r²SCAN+rVV10's density in our DFT code, on VASP's structures and spins, in units of e. They are usually much smaller than formal charges.", "by_the_cell's_charge": {"+2": {"guest": -0.04, "nearest_neighbours": [{"element": "Al", "count": 4, "mean_charge": 1.93, "in_the_perfect_crystal": 1.91}, {"element": "Sb", "count": 6, "mean_charge": -1.68, "in_the_perfect_crystal": -1.87}]}, "+1": {"guest": -0.35, "nearest_neighbours": [{"element": "Al", "count": 4, "mean_charge": 1.94, "in_the_perfect_crystal": 1.91}, {"element": "Sb", "count": 6, "mean_charge": -1.72, "in_the_perfect_crystal": -1.87}]}, "0": {"guest": -0.67, "nearest_neighbours": [{"element": "Al", "count": 4, "mean_charge": 1.94, "in_the_perfect_crystal": 1.91}, {"element": "Sb", "count": 6, "mean_charge": -1.76, "in_the_perfect_crystal": -1.87}]}}}, "second_code": {"method": "Our DFT code repeated the stable states in r²SCAN+rVV10 as single points on VASP's structures and spins, with its own PAW files and its own energies of the elements. It then searched each for a lower electronic state, with the spin free and the atoms held. The structures, the band edges, any change in a larger supercell and any hydrogen-like estimate are taken from the first calculation, so those aren't checked.", "levels_above_valence_band": {"(+2/+1)": {"VASP_eV": 0.35, "dft_eV": 0.37, "difference_as_percent_of_the_gap": 1.5}, "(+1/0)": {"VASP_eV": 0.79, "dft_eV": 0.81, "difference_as_percent_of_the_gap": 1.3}}, "formation_energy_from_the_elements_in_mid_gap": {"VASP_eV": 3.74, "dft_eV": 3.73, "difference_as_percent": -0.2}, "search_by_charge": {"+2": "It found no state more than 0.05 eV lower.", "+1": "It found no state more than 0.05 eV lower.", "0": "It found no state more than 0.05 eV lower."}}, "g0w0": {"method": "Our DFT code ran G₀W₀ from r²SCAN, without spin–orbit coupling, on the host's own cell, with a k-mesh of 4×4×4, and on the defect's closed shells, with the supercell's 48 sites and one k-point. A closed shell's quasiparticle gives the level with the atoms held, and our own code corrects that for the cell's size, taking its charge as a point. VASP's energy of the relaxation that follows is added where an electron leaves, and subtracted where one arrives. A level that takes several electrons at once is the mean of its steps. These levels weren't converged in the cell's size or checked against measurements, and a d or f level can depend strongly on the functional from which G₀W₀ starts.", "host's_gap_eV": 1.66, "levels": {"(+1/0)": {"r²SCAN+rVV10's_level_as_percent_of_HSE06's_gap": 55, "G₀W₀'s_level_above_its_valence_band_eV": 0.85, "as_percent_of_its_gap": 51, "steps": [{"from_charge": 0, "to_charge": 1, "G₀W₀'s_level_with_the_atoms_held_eV": 0.8, "r²SCAN+rVV10's_relaxation_energy_eV": 0.1, "change_in_a_larger_supercell_eV": -0.04}]}}}}, "HSE06": {"method": {"name": "HSE06 supercell at one k-point, with the atoms relaxed from where r²SCAN+rVV10 left them after a search in PBEsol, and corrected for its size, with r²SCAN+rVV10's changes of energy in a larger supercell of 96 atoms at four k-points", "program": "Our DFT code, after the semilocal runs in VASP 6.6.1, with our own scripts for the search, the relaxations and the size correction", "known_error": "As it's run here, against 9 measured levels of interstitials (all in Si or Ge), this method was 0.13 eV off on average, or 12% of the gap (28% at worst), where guessing mid-gap is 26% off. Any that it didn't find in the gap (2) count as at its edge. That missed our pass mark, since it lacked over a fifth of the levels. It gave no value for 1 more. As it's run here, against 33 measured levels of 4d and 5d metals on a site (21 in Si or Ge), this method was 0.12 eV off on average, or 10% of the gap (32% at worst), and mostly too high, where guessing mid-gap is 26% off. Any that it didn't find in the gap (6) count as at its edge. That passed our mark. The tests of the method as it's run here weren't blind: the calculation, and our rules for which values count, were refined after results on those cases had been seen, though nothing was fitted to them."}, "values": {"host_band_gap_eV": 1.42, "stable_charges": [2, 1, 0], "transition_levels": [{"charges": "+2/+1", "above_valence_band_eV": 0.33, "below_conduction_band_eV": 1.09}, {"charges": "+1/0", "above_valence_band_eV": 0.76, "below_conduction_band_eV": 0.66}], "capture_of_a_carrier": {"check_of_the_relaxation_energy": {"method": "r²SCAN+rVV10 in VASP, on its own structures, corrected for each cell's size", "in_the_first_supercell_at_one_k_point_eV": 0.1, "in_96_atoms_with_four_k_points_eV": 0.12}, "charge_before": 0, "captures": "hole", "zero_phonon_line_eV": 0.76, "relaxation_energy_eV": 0.11, "mean_phonon_energy_meV": 36, "huang_rhys_factor": 3.1, "classical_barrier_to_nonradiative_capture_eV": 0.93, "emission_peak_if_radiative_eV": 0.65, "emission_width_at_300_K_eV": 0.19}}}, "DD-RSH-CAM": {"method": {"name": "DD-RSH-CAM supercell at one k-point, with the atoms relaxed from where r²SCAN+rVV10 left them after a search in PBEsol, and corrected for its size, with r²SCAN+rVV10's changes of energy in a larger supercell of 96 atoms at four k-points", "program": "Our DFT code, after the semilocal runs in VASP 6.6.1, with our own scripts for the search, the relaxations and the size correction", "known_error": "As it's run here, against 9 measured levels of interstitials (all in Si or Ge), this method was 0.23 eV off on average, or 20% of the gap (54% at worst), and mostly too high, where guessing mid-gap is 26% off. Any that it didn't find in the gap (2) count as at its edge. That missed our pass mark, since it lacked over a fifth of the levels. It gave no value for 1 more. As it's run here, against 31 measured levels of 4d and 5d metals on a site (21 in Si or Ge), this method was 0.17 eV off on average, or 13% of the gap (32% at worst), and mostly too high, where guessing mid-gap is 25% off. Any that it didn't find in the gap (6) count as at its edge. That passed our mark. It gave no value for 2 more. The tests of the method as it's run here weren't blind: the calculation, and our rules for which values count, were refined after results on those cases had been seen, though nothing was fitted to them."}, "values": {"host_band_gap_eV": 1.47, "stable_charges": [2, 1, 0], "transition_levels": [{"charges": "+2/+1", "above_valence_band_eV": 0.38, "below_conduction_band_eV": 1.09}, {"charges": "+1/0", "above_valence_band_eV": 0.78, "below_conduction_band_eV": 0.69}], "capture_of_a_carrier": {"check_of_the_relaxation_energy": {"method": "r²SCAN+rVV10 in VASP, on its own structures, corrected for each cell's size", "in_the_first_supercell_at_one_k_point_eV": 0.1, "in_96_atoms_with_four_k_points_eV": 0.12}, "charge_before": 0, "captures": "hole", "zero_phonon_line_eV": 0.78, "relaxation_energy_eV": 0.11, "mean_phonon_energy_meV": 36, "huang_rhys_factor": 3.1, "classical_barrier_to_nonradiative_capture_eV": 1.0, "emission_peak_if_radiative_eV": 0.67, "emission_width_at_300_K_eV": 0.19}}}}, "agreement": "The functionals r²SCAN+rVV10, HSE06 and DD-RSH-CAM agree that this defect can turn positive (a donor level), and that it is stable at a charge of +2, +1 and 0. A level counts here however deep it is, and needn't dope the crystal. Of the levels that can be compared, (+2/+1) differs most: r²SCAN+rVV10, HSE06 and DD-RSH-CAM put it 25%, 23% and 26% of the way up their gaps, and differ by 3% of the gap. These results aren't independent: the hybrids start from r²SCAN+rVV10's structures and spins, or from each other's, and try no other charge, and r²SCAN+rVV10 takes HSE06's band edges.", "formation_energy_from_the_elements_in_mid_gap": {"about": "The guest comes from its element at 0 K, and any atom that it replaces returns to its own, so no compound limits their chemical potentials. The Fermi level is in the middle of HSE06's gap, and each method has its own lowest charge there. The elements have r²SCAN's structures and magnetic orders in each method, but for weak moments and moves worth under 0.05 eV, and any change that r²SCAN found in a larger supercell is added in each. Unless it's noted otherwise, the r²SCAN and rev-vdW-DF2 values are VASP's, shifted by our DFT code's difference from it on single points in r²SCAN. The HSE06 value comes from the same code and supercells as its levels, with no dispersion forces. The rev-vdW-DF2 value comes from single points in VASP on r²SCAN's structures and spins, at each charge within 0.5 eV of the lowest in r²SCAN. HSE06's and rev-vdW-DF2's formation energies haven't been checked against measurements. HSE06's value rests on elemental W, and a hybrid is poorly suited to a metal with partly filled d bands.", "r²SCAN+rVV10": {"program": "VASP, shifted towards our DFT code", "charge": 1, "energy_eV": 3.73}, "HSE06": {"program": "our DFT code", "charge": 1, "energy_eV": 3.77, "by_charge_with_fermi_level_at_valence_band_top_eV": {"+2": 2.73, "+1": 3.06, "0": 3.83}}, "rev-vdW-DF2": {"program": "VASP, shifted towards our DFT code", "charge": 1, "energy_eV": 3.78}, "agreement": {"on_the_sign": "they agree", "spread_eV": 0.05, "spread_as_percent_of_the_mean_size": 1}}, "explaining_quantities": {"about": "These are for the first supercell, and the charges that came out stable, except those whose energy is only an estimate. Each functional relaxes from the last one's structure, and stops once it's predicted to gain under 8 meV more (16 in r²SCAN, after its first step), so distances may be a few hundredths of an Å off its own minimum, or still the last one's. One k-point can split bonds that should be equal, by as much as 6% for a soft centre in a narrow gap, and so a splitting of that size doesn't show a real distortion. A guest's move off its site may be false too. Orbitals are Kohn–Sham ones at the supercell's one k-point, which misses the band edges, and count from that functional's own valence-band top with no correction for the cell's charge, so they aren't transition levels. The nearest atoms needn't all be bonded.", "host_band_edges_on_r²SCAN+rVV10's_structure_with_the_mean_potentials_aligned": {"r²SCAN+rVV10": {"valence_band_top_eV": 0.0, "conduction_band_bottom_eV": 1.13}, "HSE06": {"valence_band_top_eV": -0.26, "conduction_band_bottom_eV": 1.17}}, "host_static_permittivity_in_r²SCAN_principal_values": [11.3, 11.3, 11.3], "r²SCAN+rVV10": {"moments_and_shares": "within VASP's atomic spheres", "by_charge": {"+2": {"no_atom_moved_in_this_functional": true, "nearest_atoms_Å": {"Al": [2.71, 2.73, 2.85, 2.86], "Sb": [2.96, 2.98, 2.98, 2.99, 2.99, 3.06]}, "largest_move_of_a_host_atom_Å": 0.13, "the_cell's_moment_μB": 2, "moment_on_the_guest_μB": 1.43, "highest_filled_orbital": {"eV": 0.03, "percent_on_the_guest": 73}, "lowest_empty_orbital": {"eV": 0.62, "percent_on_the_guest": 72}}, "+1": {"no_atom_moved_in_this_functional": true, "nearest_atoms_Å": {"Al": [2.71, 2.72, 2.75, 2.75], "Sb": [2.99, 2.99, 2.99, 3.0, 3.04, 3.05]}, "largest_move_of_a_host_atom_Å": 0.06, "the_cell's_moment_μB": 1, "moment_on_the_guest_μB": 0.73, "highest_filled_orbital": {"eV": 0.29, "percent_on_the_guest": 71}, "lowest_empty_orbital": {"eV": 0.87, "percent_on_the_guest": 74}}, "0": {"no_atom_moved_in_this_functional": true, "nearest_atoms_Å": {"Al": [2.68, 2.69, 2.7, 2.71], "Sb": [3.01, 3.01, 3.02, 3.02, 3.02, 3.02]}, "largest_move_of_a_host_atom_Å": 0.06, "the_cell's_moment_μB": 0, "highest_filled_orbital": {"eV": 0.56, "percent_on_the_guest": 73}, "lowest_empty_orbital": {"eV": 1.47, "percent_on_the_guest": 27}}}}, "HSE06": {"moments_and_shares": "Hirshfeld's and Voronoi's, in our DFT code", "by_charge": {"+2": {"nearest_atoms_Å": {"Al": [2.71, 2.73, 2.87, 2.87], "Sb": [2.98, 2.99, 2.99, 3.0, 2.99, 3.06]}, "largest_move_of_a_host_atom_Å": 0.14, "the_cell's_moment_μB": 2, "moment_on_the_guest_μB": 1.44, "highest_filled_orbital": {"eV": -0.03, "percent_on_the_guest": 44}, "lowest_empty_orbital": {"eV": 1.1, "percent_on_the_guest": 38}}, "+1": {"no_atom_moved_in_this_functional": true, "nearest_atoms_Å": {"Al": [2.7, 2.72, 2.74, 2.75], "Sb": [2.99, 2.99, 2.99, 3.0, 3.04, 3.05]}, "largest_move_of_a_host_atom_Å": 0.06, "the_cell's_moment_μB": 1, "moment_on_the_guest_μB": 0.71, "highest_filled_orbital": {"eV": 0.25, "percent_on_the_guest": 42}, "lowest_empty_orbital": {"eV": 1.36, "percent_on_the_guest": 44}}, "0": {"nearest_atoms_Å": {"Al": [2.67, 2.68, 2.69, 2.69], "Sb": [3.02, 3.02, 3.03, 3.03, 3.03, 3.03]}, "largest_move_of_a_host_atom_Å": 0.06, "the_cell's_moment_μB": 0, "highest_filled_orbital": {"eV": 0.51, "percent_on_the_guest": 44}, "lowest_empty_orbital": {"eV": 1.84, "percent_on_the_guest": 10}}}}, "DD-RSH-CAM": {"moments_and_shares": "Hirshfeld's and Voronoi's, in our DFT code", "by_charge": {"+2": {"nearest_atoms_Å": {"Al": [2.71, 2.73, 2.87, 2.87], "Sb": [2.98, 2.99, 2.99, 3.0, 3.0, 3.06]}, "largest_move_of_a_host_atom_Å": 0.14, "the_cell's_moment_μB": 2, "moment_on_the_guest_μB": 1.49, "highest_filled_orbital": {"eV": -0.05, "percent_on_the_guest": 44}, "lowest_empty_orbital": {"eV": 1.21, "percent_on_the_guest": 36}}, "+1": {"no_atom_moved_in_this_functional": true, "nearest_atoms_Å": {"Al": [2.7, 2.72, 2.74, 2.75], "Sb": [2.99, 2.99, 2.99, 3.0, 3.04, 3.05]}, "largest_move_of_a_host_atom_Å": 0.06, "the_cell's_moment_μB": 1, "moment_on_the_guest_μB": 0.74, "highest_filled_orbital": {"eV": 0.21, "percent_on_the_guest": 41}, "lowest_empty_orbital": {"eV": 1.45, "percent_on_the_guest": 42}}, "0": {"nearest_atoms_Å": {"Al": [2.67, 2.68, 2.69, 2.69], "Sb": [3.02, 3.02, 3.03, 3.03, 3.03, 3.03]}, "largest_move_of_a_host_atom_Å": 0.06, "the_cell's_moment_μB": 0, "highest_filled_orbital": {"eV": 0.43, "percent_on_the_guest": 44}, "lowest_empty_orbital": {"eV": 1.9, "percent_on_the_guest": 10}}}}}, "structure": {"host": {"relaxed_in": "r²SCAN+rVV10", "relaxed_by": "our DFT code", "cell": {"a": 6.035}, "sites": [["Al", "4e", 0.2401, 0.2401, 0.2401], ["Sb", "3c", 0, 0.5, 0.5], ["As", "1a", 0, 0, 0]], "starting_structure": "an ordered model of a disordered alloy, made by putting other elements into a structure from the Materials Project or the Crystallography Open Database and relaxing it with the learned potential PET-OMat"}, "defect_in_r²SCAN+rVV10": {"supercell_vectors_Å": [[-6.035, -6.035, 6.035], [-6.035, 6.035, 6.035], [-6.035, 0.0, -12.07]], "the_16_nearest_atoms_from_the_guest_by_charge_Å": {"+2": [["Al", 1.53, 1.6, -1.56], ["Al", -1.54, 1.61, 1.57], ["Al", -1.65, -1.65, -1.64], ["Al", 1.65, -1.65, 1.65], ["Sb", 0.0, -2.96, 0.01], ["Sb", 2.98, -0.05, 0.0], ["Sb", -2.98, -0.05, 0.01], ["Sb", 0.03, -0.05, 2.99], ["Sb", -0.04, -0.05, -2.99], ["Sb", 0.0, 3.06, 0.01], ["Al", -4.43, 1.58, -1.57], ["Al", 4.42, 1.59, 1.58], ["Al", -1.6, 1.59, -4.45], ["Al", 1.6, 1.58, 4.45], ["Al", 1.58, -4.47, -1.56], ["Al", -1.58, -4.47, 1.57]], "+1": [["Al", 1.54, 1.6, -1.56], ["Al", -1.55, 1.6, 1.56], ["Al", -1.58, -1.62, -1.56], ["Al", 1.58, -1.62, 1.57], ["Sb", -0.04, -0.01, -2.99], ["Sb", 0.02, -0.01, 2.99], ["Sb", 2.99, -0.01, -0.01], ["Sb", -3.0, -0.01, 0.02], ["Sb", 0.0, -3.04, 0.01], ["Sb", 0.0, 3.05, 0.0], ["Al", 1.57, -1.59, -4.44], ["Al", -4.44, 1.61, -1.55], ["Al", 4.43, 1.62, 1.57], ["Al", -1.58, -1.59, 4.45], ["Al", 4.45, -1.6, -1.59], ["Al", -1.6, 1.61, -4.44]], "0": [["Al", 1.55, 1.53, -1.56], ["Al", -1.55, 1.54, 1.57], ["Al", -1.57, -1.55, -1.55], ["Al", 1.57, -1.55, 1.56], ["Sb", 0.0, 3.01, 0.0], ["Sb", 0.0, -3.01, 0.01], ["Sb", -0.02, -0.01, -3.02], ["Sb", 3.02, 0.0, 0.0], ["Sb", 0.01, -0.01, 3.02], ["Sb", -3.02, -0.01, 0.02], ["Al", -4.44, 1.59, -1.57], ["Al", 4.44, 1.6, 1.58], ["Al", 1.6, -1.58, -4.45], ["Al", -1.59, 1.6, -4.44], ["Al", 1.58, -4.46, -1.57], ["Al", -1.59, -4.45, 1.59]]}}}, "notes": {"on all the methods": ["Charges from +4 to −2 were calculated, in a supercell of 48 atoms whose images lie 10.5 Å apart. There, at one mean-value k-point, away from Γ, VASP relaxed 167 defect structures with PBEsol, and then, with r²SCAN+rVV10, the best at each charge that the defect held. A relaxation stops, often at its first step in the second functional, once it is predicted to gain under 4 meV more in the first or 8 meV in the second (16 after its first step), and that gain is counted. One that runs out of steps may have up to 50 meV left. The size correction (after Kumagai and Oba) uses a static permittivity of 11.3. Of the structures in PBEsol, 120 began from random places, at charges of +3, +2, +1, 0 and −1. An earlier best structure at each such charge was also relaxed further in PBEsol, towards a tolerance of 0.2 meV. Where PBEsol left other forms near the best there, the lowest few were relaxed in r²SCAN+rVV10 too. Last, three in PBEsol began from the best structure of a nearby charge. That stage found no clearly lower state that is counted.", "Only its likeliest places and some random ones were calculated, so a lower one may have been missed.", "A guest that takes a host atom's site, and leaves that atom between the others, can count as this defect too, but the search often misses such forms. The values aren't compared with those of the two as separate defects, which may cost less.", "Only the nearest neighbours are listed, so longer bonds may be left out.", "Every value leaves out spin–orbit coupling, which in r²SCAN+rVV10 narrows the host's gap by 0.18 eV (16%). It is strong in the 5d shell of W, so any level or spin that involves that shell is less sure.", "The host was relaxed with its symmetry kept. On a coarser k-mesh that both codes took, VASP's gap with the supercell's PAW files differs from our DFT code's in HSE06 by +0.018 eV (+1.3%), and in DD-RSH-CAM by +0.088 eV (+6.0%). The conduction-band bottom is set by our DFT code's gap, so depths below it from VASP's cells would change by as much against VASP's own.", "DD-RSH-CAM's share of exact exchange comes from the electronic permittivity in r²SCAN, and wasn't made self-consistent. Fitted to the screening in the random-phase approximation on r²SCAN's bands, its inverse range is 1.16 Å⁻¹.", "The search can still miss a lower structure. In 91 settled defects of a random sample, twelve further random starting structures at each charge that they held lowered the least energy at some Fermi level by over 0.1 eV in 11, in r²SCAN's first supercell. The median of those falls was 0.4 eV (17% of the gap), and the largest 1.9 eV. Counting unstable charges too, 27 of 424 states fell by over 0.1 eV. This record's search had one more round than was tested there, and how often that still misses a structure wasn't measured.", "To scale any error here, 0.1 eV is 7% of this crystal's gap in HSE06. The tests and other runs of ours that the methods' notes cite mostly used earlier builds of the programs."], "on r²SCAN+rVV10": ["Aligned by the mean electrostatic potential, HSE06's valence-band top lies 0.26 eV below r²SCAN+rVV10's, and its conduction-band bottom 0.04 eV above r²SCAN+rVV10's, whose gap is 1.13 eV with the supercell's settings. Unless it is said below, a deep level stays put while those edges move, so its depth changes by that edge's shift.", "With r²SCAN+rVV10, VASP also relaxed the states that are stable or nearly so in a larger supercell, of 96 atoms whose images lie 14.8 Å apart, and corrected them likewise. That changed their energies by 0.00 eV at +3, +0.08 eV at +2, +0.10 eV at +1 and +0.05 eV at 0. In that cell they and the perfect crystal were last relaxed with four k-points in place of one, which by itself changed their energies by up to 0.08 eV. The results include those changes, while the structures and the relaxation that follows a capture are the first cell's. Any other charge takes the change of the nearest one that was repeated. Counting from the valence-band top, the first cell alone gave (+2/+1) at 0.34 eV; (+1/0) at 0.83 eV.", "No negative state was found to be stable in the gap (though the crossing (0/−1) lies only 0.41 eV inside the conduction band).", "At a charge of +2, with two unpaired electrons and 87% of the atoms' spin on one W, it has 4 Al at 2.71 to 2.86 Å and 6 Sb at 2.96 to 3.06 Å. At a charge of +1, with one unpaired electron and 86% of the atoms' spin on one W, it has 4 Al at 2.71 to 2.75 Å and 6 Sb at 2.99 to 3.05 Å. At a charge of 0, it has 4 Al at 2.68 to 2.71 Å and 6 Sb at 3.02 Å.", "At a charge of 0 the defect can capture a hole from the valence-band top, which frees 0.79 eV. The atoms then move, by 1.5 amu^½ Å in mass-weighted distance, and give 0.10 eV to phonons, so the emission peaks at 0.69 eV. Of that relaxation, 0.02 eV is the correction for the cell's size, mostly for the ions' polarisation beyond it. The motion and its forces are only those within the cell. They relax too little within the cell for the phonons' energy to be told from noise, but by a classical estimate the band is 0.17 eV wide at half its height at 300 K. As it came, that energy is 35 meV, for a Huang–Rhys factor of 2.8, which is only for information. The two states' parabolas cross 1.2 eV up, which is the classical barrier to capture without light. Any error in HSE06's gap passes into these energies. This isn't the light of a transition within W's own d or f shells, which wasn't calculated. With so little relaxation the barrier can't be told from noise either. In our tests of an earlier version of this method in GaN, emission peaks were 0.15 to 0.9 eV too low, or 4 to 26% of its gap.", "Where W has a partly filled d or f shell, its levels are less sure, since r²SCAN misplaces such a shell.", "With the Fermi level at the valence-band top, the formation energy is 3.94 eV at a charge of +4. By these runs that charge is never stable, and in a larger cell the defect may not keep it.", "At a charge of −1, where it isn't stable, the last carriers may be the band's own, which only so small a cell holds near the defect. The size correction reaches 1.7 eV in the first supercell, so the energy at a charge of +3 is less sure.", "The chemical potentials rest on energies at 0 K in r²SCAN+rVV10, by our DFT code, of the elements, the host and any competing phases, each relaxed within its symmetry and searched for lower magnetic states in small cells. Those phases were picked from lists of known and predicted crystals by earlier calculations and learned potentials' estimates, so one may have been missed. Unmeasured cells that seem to be only the host with a little of the guest weren't counted."], "on HSE06": ["Our DFT code then relaxed the perfect cell and seven of the defect's structures in HSE06, on the same lattice but without dispersion forces. The perfect cell's atoms moved by up to 0.01 Å, which gained 0.00 eV, and the defect's structures were given the same moves beforehand. The valence-band top and the gap of 1.42 eV are HSE06's by our DFT code for the crystal's own cell, whose atoms were relaxed likewise, but on a k-mesh and with its symmetry kept. That hardly changed the gap.", "At each structure's end our DFT code searched for a lower electronic state, with the net spin free. The atoms were held in that search, so it can miss a state that is lower only once they have moved. For the states that count it found none more than 0.03 eV lower.", "With r²SCAN+rVV10, VASP also relaxed the states that are stable or nearly so in a larger supercell, of 96 atoms whose images lie 14.8 Å apart, and corrected them likewise. That changed their energies by 0.00 eV at +3, +0.08 eV at +2, +0.10 eV at +1 and +0.05 eV at 0. In that cell they and the perfect crystal were last relaxed with four k-points in place of one, which by itself changed their energies by up to 0.08 eV. HSE06 wasn't run in that cell, and its energies at those charges are given the same changes. Any other charge takes the change of the nearest one that was repeated.", "As the Fermi level rises through the gap, the defect's charge goes from +2 to +1, then 0. (+2/+1) lies 0.33 eV above the valence-band top and 1.09 eV below the conduction-band bottom. (+1/0) lies 0.76 eV above the valence-band top and 0.66 eV below the conduction-band bottom. No negative state was found to be stable in the gap (though the crossing (0/−1) lies only 0.39 eV inside the conduction band).", "Counting from the valence-band top, the study from r²SCAN+rVV10's energies, in the same gap, has (+2/+1) at 0.35 eV; (+1/0) at 0.79 eV.", "At a charge of +2, with two unpaired electrons and 72% of the atoms' spin on one W, it has 4 Al at 2.71 to 2.87 Å and 6 Sb at 2.98 to 3.06 Å. At a charge of +1, with one unpaired electron and 69% of the atoms' spin on one W, it has 4 Al at 2.70 to 2.75 Å and 6 Sb at 2.99 to 3.05 Å. At a charge of 0, it has 4 Al at 2.68 Å and 6 Sb at 3.03 Å.", "The defect's own relaxation in HSE06 gained 0.01 eV at +4, 0.01 eV at +3, 0.01 eV at +2, 0.00 eV at +1, 0.00 eV at 0, 0.01 eV at −1 and 0.00 eV at −2.", "At a charge of 0 the defect can capture a hole from the valence-band top, which frees 0.76 eV. The atoms then move, by 1.5 amu^½ Å in mass-weighted distance, and give 0.11 eV to phonons, so the emission peaks at 0.65 eV. Of that relaxation, 0.03 eV is the correction for the cell's size, mostly for the ions' polarisation beyond it. The motion and its forces are only those within the cell. By the forces that set off that motion, the phonons' mean energy is 36 meV, and so the Huang–Rhys factor is 3.1. That makes the band 0.15 eV wide at half its height in the cold, and 0.19 eV at 300 K. The two states' parabolas cross 0.93 eV up, which is the classical barrier to capture without light. Any error in HSE06's gap passes into these energies. Stiff modes rule the phonons' mean energy, so the Huang–Rhys factor is a lower bound. This isn't the light of a transition within W's own d or f shells, which wasn't calculated. This hybrid's light, as it's calculated here, wasn't checked against measurement.", "Where W has a partly filled d or f shell, its levels are less sure, since its starting structures and spins come from semilocal functionals, and a hybrid too can misplace such a shell."], "on DD-RSH-CAM": ["Our DFT code then relaxed the perfect cell and seven of the defect's structures in DD-RSH-CAM, on the same lattice but without dispersion forces. The perfect cell's atoms hardly moved. The valence-band top and the gap of 1.47 eV are DD-RSH-CAM's by our DFT code for the crystal's own cell, whose atoms were relaxed likewise, but on a k-mesh and with its symmetry kept. That hardly changed the gap. DD-RSH-CAM's share of exact exchange falls from 100% at short range to 10% at long range, which is the inverse of the crystal's electronic permittivity, and is half way between at 0.4 Å.", "At each structure's end our DFT code searched for a lower electronic state, with the net spin free. The atoms were held in that search, so it can miss a state that is lower only once they have moved. For the states that count it found none more than 0.03 eV lower.", "With r²SCAN+rVV10, VASP also relaxed the states that are stable or nearly so in a larger supercell, of 96 atoms whose images lie 14.8 Å apart, and corrected them likewise. That changed their energies by 0.00 eV at +3, +0.08 eV at +2, +0.10 eV at +1 and +0.05 eV at 0. In that cell they and the perfect crystal were last relaxed with four k-points in place of one, which by itself changed their energies by up to 0.08 eV. DD-RSH-CAM wasn't run in that cell, and its energies at those charges are given the same changes. Any other charge takes the change of the nearest one that was repeated.", "As the Fermi level rises through the gap, the defect's charge goes from +2 to +1, then 0. (+2/+1) lies 0.38 eV above the valence-band top and 1.09 eV below the conduction-band bottom. (+1/0) lies 0.78 eV above the valence-band top and 0.69 eV below the conduction-band bottom. No negative state was found to be stable in the gap (though the crossing (0/−1) lies only 0.33 eV inside the conduction band).", "Counting from the valence-band top, the study from r²SCAN+rVV10's energies, in HSE06's gap of 1.4 eV, has (+2/+1) at 0.35 eV; (+1/0) at 0.79 eV. That puts (+2/+1) 1.07 eV and (+1/0) 0.64 eV below HSE06's conduction-band bottom.", "At a charge of +2, with two unpaired electrons and 74% of the atoms' spin on one W, it has 4 Al at 2.71 to 2.87 Å and 6 Sb at 2.98 to 3.06 Å. At a charge of +1, with one unpaired electron and 70% of the atoms' spin on one W, it has 4 Al at 2.70 to 2.75 Å and 6 Sb at 2.99 to 3.05 Å. At a charge of 0, it has 4 Al at 2.68 Å and 6 Sb at 3.03 Å.", "In DD-RSH-CAM some of the charge is in a band at a charge of +4, so that state is left out.", "The defect's own relaxation in DD-RSH-CAM gained 0.01 eV at +3, 0.01 eV at +2, 0.00 eV at +1, 0.00 eV at 0, 0.00 eV at −1 and 0.01 eV at −2.", "At a charge of 0 the defect can capture a hole from the valence-band top, which frees 0.78 eV. The atoms then move, by 1.5 amu^½ Å in mass-weighted distance, and give 0.11 eV to phonons, so the emission peaks at 0.67 eV. Of that relaxation, 0.03 eV is the correction for the cell's size, mostly for the ions' polarisation beyond it. The motion and its forces are only those within the cell. By the forces that set off that motion, the phonons' mean energy is 36 meV, and so the Huang–Rhys factor is 3.1. That makes the band 0.15 eV wide at half its height in the cold, and 0.19 eV at 300 K. The two states' parabolas cross 1.00 eV up, which is the classical barrier to capture without light. Any error in DD-RSH-CAM's gap passes into these energies. Stiff modes rule the phonons' mean energy, so the Huang–Rhys factor is a lower bound. This isn't the light of a transition within W's own d or f shells, which wasn't calculated. This hybrid's light, as it's calculated here, wasn't checked against measurement.", "Where W has a partly filled d or f shell, its levels are less sure, since its starting structures and spins come from semilocal functionals, and a hybrid too can misplace such a shell."]}, "run_times": ["HSE06 single point, with a search for lower states, in our DFT code, 2 runs (48 to 49 atoms): 194 to 424 s each on 8 vCPUs (Intel Xeon).", "HSE06 relaxation, with a search for lower states, in our DFT code, 8 runs (48 to 49 atoms): 167 to 981 s each on 8 vCPUs (AMD EPYC, Intel Xeon).", "HSE06 band edges of the host in our DFT code, 2 runs (8 atoms): 10 to 18 s each on 16 vCPUs (Intel Xeon).", "HSE06 relaxation of the host's own cell in our DFT code (8 atoms): 12 s on 8 vCPUs (Intel Xeon).", "DD-RSH-CAM single point, with a search for lower states, in our DFT code, 2 runs (48 to 49 atoms): 446 to 481 s each on 8 vCPUs (AMD EPYC, Intel Xeon).", "DD-RSH-CAM relaxation, with a search for lower states, in our DFT code, 8 runs (48 to 49 atoms): 150 to 875 s each on 8 vCPUs (AMD EPYC, Intel Xeon).", "DD-RSH-CAM band edges of the host in our DFT code, 2 runs (8 atoms): 21 to 41 s each on 16 vCPUs (Intel Xeon).", "DD-RSH-CAM relaxation of the host's own cell in our DFT code (8 atoms): 22 s on 8 vCPUs (Intel Xeon).", "HSE06 single point of a reference in our DFT code (1 atoms): 14 s on 8 vCPUs (AMD EPYC).", "r²SCAN+rVV10 single point, with a search for lower states, in our DFT code, 4 runs (48 to 49 atoms): 69 to 251 s each on 8 vCPUs (Intel Xeon).", "r²SCAN+rVV10 single point of a reference in our DFT code (1 atoms): 9 s on 8 vCPUs (Intel Xeon).", "G₀W₀ of the host in our DFT code (8 atoms): 25 s on 16 vCPUs (Intel Xeon).", "G₀W₀ of a doped supercell in our DFT code (49 atoms): 102 s on 16 vCPUs (AMD EPYC)."]}